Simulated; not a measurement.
{"formula": "LaCrSnO6", "space_group": "P-31c", "property": "Bader charges", "method": {"name": "r²SCAN+U (U = 1 eV on Cr), with Bader's analysis of the density", "program": "our DFT code", "known_error": "In our tests on over 100 crystals, our DFT code's and VASP's mean charges of an element differed by 0.01 e in the median, and by about 0.3 e at most, in perchlorates, where our DFT code's match a calculation with all the electrons."}, "notes": ["A Bader charge is not an oxidation state: in a salt it's usually smaller, and in an alloy it also counts how the atoms share the space.", "Our own script averages the atoms' charges, and gives any maximum of the density on a bond between two like atoms of a non-metal or metalloid to those atoms.", "The values leave out spin–orbit coupling.", "The remaining notes are on the crystal's structure and ground state.", "r²SCAN+U can choose the wrong magnetic order, or give one to a crystal that really has none."], "structure": {"cell": {"a": 5.202, "c": 10.238}, "sites": [["La", "2b", 0, 0, 0], ["Cr", "2c", "1/3", "2/3", 0.25], ["Sn", "2d", "2/3", "1/3", 0.25], ["O", "12i", 0.0251, 0.3908, 0.1441]], "relaxed_in": "r²SCAN+U (U = 1 eV on Cr)", "starting_structure": "a calculated one from the Open Quantum Materials Database"}, "values": {"mean_charges_e": {"La": 2.3, "Cr": 2.23, "Sn": 2.57, "O": -1.18}, "mean_basin_volumes_Å3": {"La": 19.3, "Cr": 6.3, "Sn": 9.9, "O": 14.1}}, "ground_state": {"method": "r²SCAN+U", "program": "our DFT code", "energy_above_hull_meV_per_atom": 171, "magnetic_order": "ferromagnetic"}, "notes_on_the_results": {"notes": ["The remaining notes are on the crystal's structure and ground state.", "In our tests on oxides of tetravalent or pentavalent Cr, so narrow a gap in r²SCAN with a U was typically a quarter of HSE06's. So it may be several times too narrow, though the only one that we could set against measurement was too wide."]}, "run_times": {"this_property": ["Our DFT code, r²SCAN+U single point with Bader charges (18 atoms, 196 k-points, spin-polarised): 12 s on 16 vCPUs (AMD EPYC)."]}}